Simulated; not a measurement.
{"formula": "KNpO2(NO3)3", "space_group": "C2/c", "property": "relaxed structure and formation energy", "method": {"name": "r²SCAN", "program": "dft", "known_error": "On compounds of Pa to Cm in our tests, with or without rVV10, it missed over 50 measured formation enthalpies by 0.07 to 0.08 eV per atom and 147 volumes by 2.2% on average."}, "notes": ["The values with spin–orbit coupling rest on a further run, with no atom moved and the spins started along c. All the others leave it out. With Pa to Cm we haven't tested the coupling's effect on the formation energy against measurement, and it can differ much between functionals and between programs.", "The hull is built from a list of measured and predicted phases of these elements, in the same method. Most of those were relaxed by a learned potential and then loosely by DFT, which in a few left the potential's cell as it was.", "In our tests the cohesive energies of Th to Cm missed by up to 1 eV per atom.", "A label such as N1 counts that element's sites, in the structure's order.", "The formation energy is relative to bcc K, α-Np, N₂ molecules and O₂ molecules.", "A partly filled 5f shell has several states in r²SCAN, and a calculation can end in one that is up to 0.1 eV per atom above the lowest, with another gap and another ranking of the magnetic orders. An order of the 5f electrons can distort a crystal far more here than it really does: in our tests it strained a cubic one by 3.5%.", "The moments on neptunium are the spins alone, without the orbital moment, which opposes the spin and is usually as large or larger. The real moments on neptunium, and their order, may be quite different, or they may vanish.", "Neptunium has no stable isotope, so this crystal is radioactive.", "With spin–orbit coupling a gap in r²SCAN is usually too narrow, so it needn't be nearer the real one than the gap without.", "r²SCAN can choose the wrong magnetic order, or give one to a crystal that really has none."], "caution": "Some of these results are doubtful; see the notes after them.", "values": {"formation_energy_eV_per_atom": -1.215, "energy_above_hull_meV_per_atom": 0, "cohesive_energy_eV_per_atom": 4.39, "band_gap_eV": 1.09, "gap_is_direct": true, "least_direct_gap_eV": 1.09, "density_g_per_cm3": 3.59, "volume_Å3_per_atom": 14.29, "magnetic_order": "ferromagnetic", "kind_of_order_is_decided_in_this_method": false, "net_moment_μB_per_formula_unit": 1.0, "formation_energy_with_spin_orbit_eV_per_atom": -1.219, "band_gap_with_spin_orbit_eV": 0.81, "dimensions_of_bonding": 3, "is_polar": false, "nearest_neighbours_Å": {"N–O": 1.21, "Np–O": 1.75, "K–O": 2.82}, "neighbours": {"K": "12 O at 2.82 to 3.23 Å [2 more O at 3.60 Å]", "Np": "8 O (2 at 1.75 and 6 at 2.45 to 2.49 Å, the nearest two 179° apart) [distorted NpO₈ hexagonal bipyramid]", "N1 and N2": "3 O at 1.21 to 1.28 Å", "O1 and O6": "1 N at 1.21 Å and 2 K at 3.05 to 3.23 Å", "O2": "1 N at 1.27 Å and 1 Np at 2.45 Å", "O3": "1 Np at 1.75 Å and 1 K at 2.82 Å", "O4 and O5": "1 N at 1.27 to 1.28 Å, 1 Np at 2.48 to 2.49 Å and 1 K at 2.98 to 3.20 Å"}, "shortest_distances_of_other_pairs_Å": {"K–N": 3.46}, "lowest_mixture_of_other_formulas": [{"formula": "N2O4", "space_group": "Im-3", "share_of_atoms": 0.375, "formation_energy_eV_per_atom": -0.176, "structure_is_from": "the Materials Project"}, {"formula": "KNO3", "space_group": "Pnma", "share_of_atoms": 0.312, "formation_energy_eV_per_atom": -1.059, "structure_is_from": "the Materials Project"}, {"formula": "NpO3", "space_group": "I4/mcm", "share_of_atoms": 0.25, "formation_energy_eV_per_atom": -2.971, "structure_is_by_analogy": true}, {"formula": "O2", "space_group": "C2/m", "share_of_atoms": 0.062, "formation_energy_eV_per_atom": -0.028, "structure_is_from": "the Materials Project"}], "energy_above_that_mixture_meV_per_atom": -74}, "structure": {"cell": {"a": 13.431, "b": 9.708, "c": 7.799, "beta": 115.88}, "sites": [["K", "4c", 0.25, 0.25, 0], ["Np", "4e", 0, 0.2303, 0.25], ["N", "4e", 0, 0.527, 0.25], ["N", "8f", 0.1651, 0.0779, 0.5702], ["O", "4e", 0, 0.6517, 0.25], ["O", "8f", 0.0684, 0.4568, 0.3899], ["O", "8f", 0.0962, 0.2312, 0.1553], ["O", "8f", 0.0983, 0.0191, 0.4166], ["O", "8f", 0.1499, 0.2066, 0.5799], ["O", "8f", 0.238, 0.0155, 0.6981]], "relaxed_in": "r²SCAN", "before_relaxation": {"source": "a calculated one from the Materials Project", "space_group": "R-3c", "cell": {"a": 9.536, "c": 18.993}, "sites": [["K", "6b", 0, 0, 0], ["Np", "6a", 0, 0, 0.25], ["N", "18e", 0.3066, 0, 0.25], ["O", "12c", 0, 0, 0.1557], ["O", "18e", 0.4354, 0, 0.25], ["O", "36f", 0.0337, 0.4981, 0.9099]]}}, "notes_on_the_results": {"notes": ["A learned potential took the relaxation's first steps, and DFT finished it. Its relaxation looked for no distortion of lower symmetry, except any that an order of spins or orbitals brings. A separate calculation of its harmonic phonons, in the same method, gave an imaginary mode. That may mean that the crystal would distort at 0 K, but in a metal or a magnet it can also be only an error of that calculation. These values are for the structure as given.", "The crystal's relaxation began in space group R-3c with 32 atoms in the primitive cell, and didn't keep that symmetry.", "Through its 8 O, Np shares edges with 3 N. Through its 3 O, each N shares an edge with 1 Np. That count leaves out K.", "Another structure of this formula, in space group R-3c, is level with the crystal, and has nearly the same volume.", "The magnetic order is undecided, since the lowest states are too close to rank with confidence.", "The starting structure's symmetry leaves electrons in a partly filled degenerate level, so strains that split it were tried too, and led to this state.", "Spin–orbit coupling, which the search of orders leaves out, splits an f shell's levels by itself, so the real crystal may gain nothing by distorting.", "The band gap is direct, at the zone-boundary point k = (0.5, 0.5, 0). Both edges of the gap belong to the majority spin. The valence bands are as high at Γ, to within 0.01 eV. r²SCAN puts the filled 5f levels of neptunium too high and the empty ones too low, so the real gap may be much wider than r²SCAN's, as it was by 1.5 to 2 eV in our tests of three dioxides. Here k is in the reciprocal axes of the conventional cell."]}, "run_times": {"relaxation_and_ground_state": ["The learned potential PET-OMat, first guess at the structure, which DFT may not use (32 atoms): 12 s on 4 vCPUs (AMD EPYC).", "r²SCAN single point, 2 runs (32 atoms): 32 s (4×4×4 k-mesh, light settings) and 58 s (3×3×3 k-mesh, spin-polarised) on 4 vCPUs (AMD EPYC).", "r²SCAN single point, 32 runs (spin-polarised): from 21 s (32 atoms, 4×4×4 k-mesh, light settings) to 6.1 min (64 atoms, 24 k-points, light settings) on 16 vCPUs, summing to 48 min.", "r²SCAN single point (64 atoms, 32 k-points, spin-polarised, light settings): 2.6 min on 32 vCPUs (AMD EPYC).", "r²SCAN relaxation, 3 runs (spin-polarised): from 37 s (32 atoms, 24 k-points, 2 steps) to 8.0 min (64 atoms, 12 k-points, 18 steps) on 16 vCPUs (AMD EPYC), summing to 13 min.", "r²SCAN relaxation, unconverged (32 atoms, 24 k-points, spin-polarised, 30 steps): 9.4 min on 16 vCPUs (AMD EPYC).", "r²SCAN single point with band energies, 3 runs (32 atoms, spin-polarised): from 27 s (18 k-points, bands at 14 k-points) to 89 s (80 k-points, bands at 28 k-points) on 16 vCPUs (AMD EPYC), summing to 3.0 min.", "r²SCAN+SOC single point with band energies, 2 runs (32 atoms, 18 k-points): 3.1 min (bands at 14 k-points) and 15 min (with a search for the band edges over many further k-points) on 16 vCPUs (AMD EPYC).", "Together these used 26 vCPU-hours."]}}